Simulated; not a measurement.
{"step": "MoBr2* + H* → MoBr* + HBr*", "face": "Mo₃Si(110)", "about": "Part of a network of reactions for the thermal atomic layer deposition of Mo3Si on itself. The slab was cut from the crystal at rev-vdW-DF2's lattice (a = 4.891 Å), and is 6.7 Å thick, with its lowest 44% of atoms held and Si outermost. In rev-vdW-DF2 it had the lowest surface energy of 15 endings of 5 low-index faces that aren't polar, each in its smallest cell, at chemical potentials midway between those of the film's equilibria with its two neighbouring solids. In rev-vdW-DF2's tests of this slab with Cl, CO and an adatom, a finer k-mesh than the energies' moved an energy of adsorption by up to 0.008 eV (0.5%), a wider cell (where the site was the same) by 0.005 eV (0.3%), and more held layers by 0.05 eV (3.1%), where the percentages are of those energies' mean size.", "method": "Plane-wave PAW DFT in our DFT code. rev-vdW-DF2 made the structures and vibrations, from starts that learned potentials proposed, and r²SCAN+rVV10, optB88-vdW and RPBE are single points on those structures. optB88-vdW is close kin to rev-vdW-DF2, so their agreement shows little, and RPBE has no dispersion, so it binds large fragments too weakly. A star marks what is adsorbed. Each fragment is alone in its cell on a clean face, where a film that grows is crowded and rough. Energies are electronic, with no zero-point energy unless they say so. The slab is Mo48Si24, with its lowest 32 atoms held, in a cell of 1.35 nm² by 22.5 Å, with a dipole correction. Its k-mesh is 2×2 shifted for structures and 3×3 shifted for energies, which are extrapolated from a Gaussian smearing of 0.2 eV. Each energy had a search for lower electronic states. rev-vdW-DF2's also tested for a magnet, and the other methods have spin only where it found one. Wavenumbers are with the slab held still, so by the reduced mass the stretch of a bond to one of its atoms is too low, by up to about half where that atom is much the lighter. Reactants and products are each at their lowest found, and apart, from runs that aren't among those timed here. Atoms count as bonded within 1.22 times the sum of their covalent radii plus 0.1 Å, and hollows of different stacking aren't told apart.", "search": "The learned potential PET-MAD began 18 scans and 40 guesses with the bonds half made, and refined the lowest, which it also tried at 24 other places. Another learned potential climbed from 32 copies of the lowest tops. DFT tried 2 of the lowest paths, and a lower one may exist. Moves between sites and conformers are taken to be faster than the step. One calculator jumped between all these structures, which is the likely cause of any warning on its trajectory's energy.", "known_errors": ["Against 15 barriers of small molecules on Ru, Rh, Ir and NiAl, derived from measurements (three are those of functionals that match molecular beams, one of them RPBE), the mean absolute error was 0.41 eV (46% of the mean size) in rev-vdW-DF2, 0.50 (55%) in r²SCAN+rVV10, 0.35 (39%) in optB88-vdW and 0.16 (18%) in RPBE. On average rev-vdW-DF2 put the 7 from the gas 0.56 eV (77%) too low, the 5 splittings on the surface 0.29 eV (31%) too low and the 3 recombinations 0.28 eV (22%) too high. In rev-vdW-DF2, 29 differences between them of over 0.2 eV (0.87 on average) were 58% off, and 86% had the right sign. So rev-vdW-DF2 missed our pass mark (0.2 eV and 25%, with differences under 50% off and 85% right in sign). RPBE met it. Trends between faces are barely tested. No measured case had a halogen, a precursor or a large ligand, or was on Mo or a silicide.", "In all 26 whole reactions that were checked against tabulated enthalpies (of metal halides, carbonyls and RuO₄), all four methods put the way from the gaseous precursor to the film too far uphill, by a mean 1.6 to 1.9 eV a molecule (47% to 57% of the mean size). Their spread doesn't show this error, and how it's shared among the steps is unknown.", "A random 162 steps were searched again on PET-MAD alone, about three times as hard and from another seed. In rev-vdW-DF2 its top was over 0.1 eV lower (about 14% of a typical barrier) in 24, and that much higher in 11. Only 10 of the lower ones were converged saddles that lead to the products, and those were at most 0.5 eV lower.", "As a test of the program alone, VASP made r²SCAN+rVV10 single points on the same structures for 1099 steps of smaller fragments without spin. Its barriers differed from our DFT code's by a mean 0.004 eV (0.6% of their mean size), and by at most 0.03."], "outcome": "The top is a saddle that was converged on DFT's forces, with a negative curvature along its mode. DFT relaxations from its two sides gave the structures before and after it. Those could stop at 0.05 eV/Å, so either may be a shelf and no true minimum.", "top_above_the_reactants_eV": {"rev-vdW-DF2": 1.25, "r²SCAN+rVV10": 1.32, "optB88-vdW": 1.22, "RPBE": 1.0, "range": "0.32 eV, 27% of their mean size (0.10 eV without RPBE)"}, "reaction_energy_eV": {"rev-vdW-DF2": 1.28, "r²SCAN+rVV10": 1.35, "optB88-vdW": 1.25, "RPBE": 0.93, "range": "0.42 eV, 35% of their mean size (0.10 eV without RPBE)", "signs": "agree"}, "rates": {"about": "By transition-state theory, at kT/h over the highest in free energy of the top and the two sides, with no tunnelling, diffusion or count of equivalent paths. Where two fragments meet, a constant is per site, and is to be multiplied by both coverages. The adsorbate's atoms vibrate harmonically on a rigid slab, with imaginary modes and those under 50 cm⁻¹ raised to that, which understates the entropy of what is loosely bound.", "°C": [200, 300, 400], "forward": {"rev-vdW-DF2_zero_point_change_to_the_top_eV": -0.04, "rev-vdW-DF2_prefactor_over_the_top_at_300_°C_per_s": "2.1e+13", "log10_rate_constant_per_s": {"rev-vdW-DF2": [0.3, 2.7, 4.3], "r²SCAN+rVV10": [-0.3, 2.1, 3.8], "optB88-vdW": [0.7, 3.0, 4.6], "RPBE": [3.0, 4.9, 6.2], "range": [3.3, 2.8, 2.4], "range_without_RPBE": [1.0, 0.9, 0.8]}}, "backward": {"rev-vdW-DF2_zero_point_change_to_the_top_eV": -0.02, "rev-vdW-DF2_prefactor_over_the_top_at_300_°C_per_s": "1.4e+12", "log10_rate_constant_per_s": {"rev-vdW-DF2": [12.7, 12.6, 12.5], "r²SCAN+rVV10": [12.7, 12.6, 12.5], "optB88-vdW": [12.7, 12.6, 12.5], "RPBE": [11.6, 11.7, 11.8], "range": [1.1, 0.9, 0.7], "range_without_RPBE": [0.0, 0.0, 0.0]}}}, "in_rev-vdW-DF2": {"apart": {"MoBr2*": "Mo to 5 Mo and 2 Si; Br to 1 Mo (×2)", "H*": "H to 3 Mo", "MoBr*": "Mo to 3 Mo and 3 Si", "HBr*": "Br to 1 Mo"}, "along_the_path": {"before": {"eV_against_the_top_on_the_structures_mesh": -0.92, "parting_Mo1–Br3_Å": 2.9, "forming_Br3–H4_Å": 2.83, "bonded": "Mo to 3 Mo and 3 Si; Br to 1 Mo; H to 1 Si"}, "top": {"eV_against_the_top_on_the_structures_mesh": 0.0, "parting_Mo1–Br3_Å": 3.82, "forming_Br3–H4_Å": 1.48, "bonded": "Mo to 3 Mo and 3 Si; Br to 1 Mo"}, "after": {"eV_against_the_top_on_the_structures_mesh": -0.17, "parting_Mo1–Br3_Å": 4.2, "forming_Br3–H4_Å": 1.51, "bonded": "Mo to 3 Mo and 3 Si; Br to 1 Mo"}}, "at_the_top": {"bonds_to_the_slab_Å": {"Mo1–Mo(s)": [2.42, 2.85, 2.89], "Mo1–Si(s)": [2.56, 2.71, 2.73], "Br3–Mo(s)": [2.97]}, "own_bonds_Å": {"Mo1–Br2": 2.44, "Br3–H4": 1.48}, "bader_charge_e": -0.01, "bader_charges_e": {"Mo1": 0.49, "Br2": -0.48, "Br3": -0.15, "H4": 0.14}, "work_function_eV": {"clean": 4.7, "with_it": 4.97}, "d_band_centre_of_the_bonded_atoms_when_clean_eV": -0.34, "largest_move_of_a_slab_atom_Å": 0.2, "wavenumbers_cm-1": "16i 24 39 57 72 96 124 174 268 279 397 1940", "structure_Å": "Mo1 0.00 0.00 0.92; Br2 -0.11 0.35 3.33; Br3 0.74 -3.47 2.35; H4 1.38 -2.18 1.97; Mo(s) 0.64 -1.32 -1.57; Mo(s) -1.38 0.13 -1.57; Mo(s) 1.09 1.48 -0.65; Si(s) 2.56 -0.54 0.13; Si(s) -1.30 2.23 0.08; Si(s) -1.38 -1.97 0.05; Mo(s) 0.24 -4.01 -0.53"}}, "notes": ["In r²SCAN+rVV10 the top lies below the reactants or the products, so the barrier is only the rise to the higher of those."], "run_times": ["a search for a fragment's poses with the learned potential PET-MAD (75 atoms): 426 s on 16 vCPUs (AMD EPYC).", "a search for a step's saddles with the learned potential PET-MAD (76 atoms): 1,733 s on 16 vCPUs (Intel Xeon).", "rev-vdW-DF2 search for a saddle and its ends in our DFT code, with the learned potential PET-MAD choosing the steps (76 atoms): 574 s on 16 vCPUs (AMD EPYC).", "rev-vdW-DF2 relaxation of a slab in our DFT code (72 atoms): 31 s on 16 vCPUs (AMD EPYC).", "rev-vdW-DF2 single point on a slab in our DFT code, with a search for lower electronic states, 3 runs (72 to 76 atoms): 19 to 383 s each on 16 vCPUs (AMD EPYC).", "r²SCAN+rVV10 single point on a slab in our DFT code, with a search for lower electronic states, 2 runs (72 to 76 atoms): 95 to 183 s each on 16 vCPUs (AMD EPYC).", "optB88-vdW single point on a slab in our DFT code, with a search for lower electronic states, 2 runs (72 to 76 atoms): 30 to 66 s each on 16 vCPUs (AMD EPYC).", "RPBE single point on a slab in our DFT code, with a search for lower electronic states, 2 runs (72 to 76 atoms): 39 to 55 s each on 16 vCPUs (AMD EPYC).", "searches for saddles and their ends with a learned potential, and not DFT (76 atoms): 17 s on one shared H100.", "rev-vdW-DF2 force constants of an adsorbate by finite differences in our DFT code (76 atoms): 432 s on 16 vCPUs (AMD EPYC)."]}